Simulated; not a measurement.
{"formula": "La2MgGa7", "space_group": "P-4m2", "property": "relaxed structure and formation energy", "method": {"name": "r²SCAN", "program": "dft", "known_error": "On alloys and other crystals with few anions or none in our tests, it missed measured formation enthalpies by 0.05 eV per atom and volumes by 1.5% on average. Its competing phases and elements may have used any of our builds. Put on one zero, their energies agreed within 0.13 meV per atom in nine of ten, but about one magnetic run in fifty ended in another state."}, "notes": ["A learned potential took the relaxation's first steps, and DFT finished it. No distortion of lower symmetry was looked for, except any that an order of spins or orbitals brings, so the crystal may be unstable against one.", "The hull is built from a list of measured and predicted phases of these elements, in the same method. Most of those were relaxed by a learned potential and then loosely by DFT, which in a few left the potential's cell as it was.", "The states at the Fermi level are averaged over about 0.1 eV.", "A label such as Ga1 counts that element's sites, in the structure's order.", "The formation energy is relative to double hcp La, hcp Mg and α-Ga.", "Our list of phases has no other structure of this formula, so none was compared."], "structure": {"cell": {"a": 4.391, "c": 10.779}, "sites": [["La", "2g", 0, 0.5, 0.2591], ["Mg", "1a", 0, 0, 0], ["Ga", "1b", 0.5, 0.5, 0], ["Ga", "1c", 0.5, 0.5, 0.5], ["Ga", "1d", 0, 0, 0.5], ["Ga", "2g", 0, 0.5, 0.6281], ["Ga", "2g", 0, 0.5, 0.8582]], "relaxed_in": "r²SCAN", "before_relaxation": {"source": "a calculated one from the Alexandria database", "space_group": "P-4m2", "cell": {"a": 4.394, "c": 11.001}, "sites": [["La", "2g", 0, 0.5, 0.2582], ["Mg", "1a", 0, 0, 0], ["Ga", "1b", 0.5, 0.5, 0], ["Ga", "1c", 0.5, 0.5, 0.5], ["Ga", "1d", 0, 0, 0.5], ["Ga", "2g", 0, 0.5, 0.6308], ["Ga", "2g", 0, 0.5, 0.8582]]}}, "values": {"formation_energy_eV_per_atom": -0.559, "energy_above_hull_meV_per_atom": 21, "cohesive_energy_eV_per_atom": 3.5, "band_gap_eV": 0.0, "states_at_fermi_level_per_eV_per_atom": 0.48, "unenhanced_sommerfeld_coefficient_mJ_per_K2_per_mol_of_atoms": 1.14, "density_g_per_cm3": 6.31, "volume_Å3_per_atom": 20.79, "magnetic_order": "none", "dimensions_of_bonding": 3, "is_polar": false, "nearest_neighbours_Å": {"Ga–Ga": 2.48, "Mg–Ga": 2.68, "La–Ga": 3.33}, "neighbours": {"La": "14 Ga at 3.33 to 3.55 Å and 2 Mg at 3.55 Å", "Mg": "8 Ga (4 at 2.68 and 4 at 3.11 Å) and 4 La at 3.55 Å [distorted cuboctahedron]", "Ga1": "4 Ga at 2.68 Å, 4 Mg at 3.11 Å and 4 La at 3.55 Å [distorted cuboctahedron]", "Ga2 and Ga3": "8 Ga (4 at 2.59 and 4 at 3.11 Å) and 4 La at 3.40 Å [distorted cuboctahedron]", "Ga4": "5 Ga (1 at 2.48 and 4 at 2.59 Å) and 4 La at 3.33 Å", "Ga5": "3 Ga (1 at 2.48 and 2 at 2.68 Å), 2 Mg at 2.68 Å and 4 La at 3.35 Å"}, "lowest_mixture_of_other_formulas": [{"formula": "LaGa3", "space_group": "C2/m", "share_of_atoms": 0.8, "formation_energy_eV_per_atom": -0.682, "structure_is_by_analogy": true}, {"formula": "MgGa", "space_group": "Cmcm", "share_of_atoms": 0.2, "formation_energy_eV_per_atom": -0.173, "structure_is_by_analogy": true}], "energy_above_that_mixture_meV_per_atom": 21}, "notes_on_the_results": {"notes": ["The relaxed crystal is itself among the listed phases, one from Alexandria.", "No lower state came from starting with parallel or opposed spins."]}, "run_times": {"relaxation_and_ground_state": ["The learned potential PET-MAD, first guess at the structure, which DFT may not use (10 atoms): 14 s on 4 vCPUs (Intel Xeon).", "r²SCAN single point, 8 runs: from 12 s (10 atoms, 144 k-points, light settings) to 32 s (20 atoms, 72 k-points, spin-polarised, light settings) on 4 vCPUs (AMD EPYC), summing to 3.0 min.", "r²SCAN single point, 2 runs (20 atoms, 72 k-points, spin-polarised, light settings): 12 to 13 s each on 16 vCPUs (AMD EPYC).", "r²SCAN relaxation, 2 runs (10 atoms, 5 steps): 9 s (196 k-points) and 15 s (432 k-points) on 16 vCPUs (AMD EPYC).", "r²SCAN single point with band energies (10 atoms, 256 k-points, bands at 121 k-points): 13 s on 16 vCPUs (AMD EPYC).", "Together these used 30 vCPU-minutes."]}}